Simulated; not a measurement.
{"formula": "V4AlC2P", "space_group": "P-6m2", "property": "Bader charges", "method": {"name": "r²SCAN, with Bader's analysis of the density", "program": "our DFT code", "known_error": "In our tests on over 100 crystals, our DFT code's and VASP's mean charges of an element differed by 0.01 e in the median, and by about 0.3 e at most, in perchlorates, where our DFT code's match a calculation with all the electrons."}, "notes": ["Sites are numbered by element in the order of the structure's list, and are given only where an element's atoms differ by 0.05 e or more.", "A Bader charge is not an oxidation state: in a salt it's usually smaller, and in an alloy it also counts how the atoms share the space.", "Our own script averages the atoms' charges, and gives any maximum of the density on a bond between two like atoms of a non-metal or metalloid to those atoms.", "Electrons between the atoms, as in an electride, count as an atom's unless the density has a maximum there."], "values": {"mean_charges_e": {"V": 1.2, "Al": -0.26, "C": -1.75, "P": -1.06}, "charges_of_unlike_sites_e": {"V1": 1.36, "V2": 1.05}, "mean_basin_volumes_Å3": {"V": 9.3, "Al": 17.3, "C": 10.8, "P": 15.8}}, "structure": {"cell": {"a": 2.975, "c": 11.959}, "sites": [["V", "2g", 0, 0, 0.3617], ["V", "2h", "1/3", "2/3", 0.1785], ["Al", "1a", 0, 0, 0], ["C", "2i", "2/3", "1/3", 0.2657], ["P", "1d", "1/3", "2/3", 0.5]], "relaxed_in": "r²SCAN", "starting_structure": "a calculated one from the Open Quantum Materials Database"}, "ground_state": {"method": "r²SCAN", "program": "our DFT code", "energy_above_hull_meV_per_atom": 26, "magnetic_order": "none"}, "run_times": {"this_property": ["Our DFT code, r²SCAN single point with Bader charges (8 atoms, 1,445 k-points): 21 s on 4 vCPUs (AMD EPYC)."]}}